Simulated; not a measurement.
{"formula": "ZrOTe", "space_group": "P4/nmm", "property": "point defect", "of": {"defect": "Cl on O's site"}, "method": {"name": "HSE06 supercell at one k-point, with the atoms held where r²SCAN+rVV10 left them after a search in PBEsol, and corrected for its size", "program": "VASP 6.6.1, with our DFT code for the band gap and the permittivities, and pydefect 0.10.1 for the correction"}, "notes": ["Charges from +1 to −1 were calculated, in a supercell of 48 atoms whose images lie 10.3 Å apart. There, at one mean-value k-point, away from Γ, VASP relaxed ten defect structures with PBEsol, and then, with r²SCAN+rVV10, the best at each charge that the defect held. A relaxation stops, often at its first step in the second functional, once it is predicted to gain under 4 meV more in the first or 8 meV in the second, and that gain is counted. One that runs out of steps may have up to 50 meV left. The size correction (after Kumagai and Oba) uses a static permittivity of 11 to 24 by axis.", "Only the nearest neighbours are listed, so longer bonds may be left out.", "A shallow level's depth isn't the hybrid's own, since the model takes its mass and permittivity from the study in r²SCAN.", "The remaining notes are on the crystal's structure and ground state.", "With spin–orbit coupling a gap in r²SCAN+rVV10 is usually too narrow, so it needn't be nearer the real one than the gap without."], "caution": "Some of these results are doubtful; see the notes after them.", "values": {"host_band_gap_eV": 1.29, "stable_charges": [1, 0], "further_charges_may_be_stable": true, "transition_levels": [{"charges": "+1/0", "above_valence_band_eV": 1.25, "below_conduction_band_eV": 0.04, "kind": "shallow donor"}]}, "structure": {"origin_choice": 2, "cell": {"a": 3.646, "c": 8.987}, "sites": [["Zr", "2c", 0.25, 0.25, 0.1334], ["O", "2a", 0.75, 0.25, 0], ["Te", "2c", 0.25, 0.25, 0.6818]], "relaxed_in": "r²SCAN+rVV10", "starting_structure": "a calculated one from the Alexandria database"}, "ground_state": {"method": "r²SCAN+rVV10", "program": "our DFT code", "energy_above_hull_meV_per_atom": 21, "magnetic_order": "none"}, "notes_on_the_results": {"notes": ["VASP then ran HSE06 on two of the defect's structures and on the perfect cell, with the atoms held. Those are the states that were stable in r²SCAN or might become so, and the hybrid hasn't tested any other charge. The valence-band top is the perfect cell's highest level, moved by r²SCAN's step from its k-point to the true top, and the gap of 1.3 eV is HSE06's by our DFT code. These values leave out spin–orbit coupling, which narrows the ground state's gap by 0.23 eV.", "As the Fermi level rises through the gap, the defect's charge goes from +1 to 0. (+1/0) is shallow: no deeper state of its electron was found, and a hydrogen-like model with a calculated band mass of 1.1 free-electron masses binds it by roughly 0.042 eV. No negative state was found to be stable in the gap.", "Counting from the valence-band top, the study from r²SCAN+rVV10's energies, in the same gap, has (+1/0) shallow, about 0.042 eV from the conduction-band bottom by a hydrogen-like model.", "At a charge of +1, it has 4 Zr at 2.49 Å and 4 O at 2.62 Å, where O had 4 Zr at 2.18 Å and 4 O at 2.58 Å.", "In HSE06 some of the charge is in a band at a charge of 0, so that state is left out.", "At a charge of −1 the extra electrons spread widely from each of the search's usual starting structures that settled in PBEsol, whose conduction band lies too low. So four distorted starting structures were relaxed again at a k-point where that band lies 0.20 eV higher. None gave a settled structure with those electrons localised in the gap. A DX centre isn't ruled out.", "These further numbers aren't settled. A state at a charge of 0 isn't counted, since some of the charge is in a band. If it is counted, then by HSE06's own states, at +1 and 0, (+1/0) lies 0.14 eV below the conduction-band bottom. The energy of so spread an electron depends on the cell. At its one k-point, the perfect crystal's lowest empty level lies 0.18 eV above the conduction-band bottom, and the electron gains up to 0.14 eV by exchange with itself.", "The remaining notes are on the crystal's structure and ground state.", "At its size, the gap in r²SCAN+rVV10 is typically 20 to 40% too narrow, by our tests, and can be under half the real one."], "on_the_method": {"known_error": "Twenty donors' levels were 0.13 eV from measured ones on average, but the eight deeper than 0.1 eV were 0.3 off and the worst 1.2."}}, "run_times": {"this_property": ["Our DFT code, r²SCAN single point, 2 runs (6 atoms): 6 s (100 k-points) and 6 s (294 k-points) on 4 vCPUs (AMD EPYC).", "Our DFT code, r²SCAN single point with band energies, 2 runs (6 atoms, 196 k-points): 7 s (bands at 17 k-points) and 11 s (bands at 123 k-points) on 4 vCPUs (AMD EPYC).", "Our DFT code, HSE06 single point with band energies (6 atoms, 128 k-points, bands at 2 k-points): 37 s on 16 vCPUs (Intel Xeon).", "Our DFT code, r²SCAN single point with band energies (6 atoms, 144 k-points, bands at 4 k-points): 7 s on 4 vCPUs (Intel Xeon).", "Our DFT code, r²SCAN DFPT Γ-point phonons, permittivity and Born charges with their ground state (6 atoms, 196 k-points, 1,176-point k-mesh for the density and further k-points of its own for the field's response): 56 s on 16 vCPUs (Intel Xeon).", "pydefect, finite-size charge corrections, 10 runs: 2 s each on 4 vCPUs, summing to 20 s.", "Its runs, timed or not, include those on the perfect crystal, and the semilocal search for the defect's structures."]}}